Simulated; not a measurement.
{"formula": "Li3BO3", "space_group": "P2_1/c", "property": "point defect", "of": {"defect": "interstitial O"}, "method": {"name": "r²SCAN supercell at one k-point, searched from several starting structures in PBEsol, corrected for its size, and set against HSE06's band edges", "program": "VASP 6.6.1, with our DFT code for the band edges and the permittivity, and pydefect 0.10.1 for the correction"}, "notes": ["Charges from +2 to −2 were calculated, in a supercell of 112 atoms whose images lie 9.5 Å apart. There, at one mean-value k-point, away from Γ, VASP relaxed 17 defect structures with PBEsol, and then, with r²SCAN, the best at each charge that the defect held. A relaxation stops, often at its first step in the second functional, once it is predicted to gain under 4 meV more in the first or 8 meV in the second, and that gain is counted. One that runs out of steps may have up to 50 meV left. The size correction (after Kumagai and Oba) uses a static permittivity of 5.3 to 8.5 by axis.", "The remaining notes are on the crystal's structure and ground state.", "The gap in r²SCAN is typically 20 to 30% too narrow, by our tests."], "caution": "Some of these results are doubtful; see the notes after them.", "structure": {"cell": {"a": 3.24, "b": 9.143, "c": 8.272, "beta": 101}, "sites": [["Li", "4e", 0.0087, 0.2324, 0.4826], ["Li", "4e", 0.2239, 0.0231, 0.8879], ["Li", "4e", 0.4076, 0.5729, 0.8671], ["B", "4e", 0.302, 0.1861, 0.2458], ["O", "4e", 0.1363, 0.1736, 0.7215], ["O", "4e", 0.2725, 0.0935, 0.1118], ["O", "4e", 0.4728, 0.1375, 0.4015]], "relaxed_in": "r²SCAN", "starting_structure": "a measured one from the Crystallography Open Database"}, "values": {"host_band_gap_eV": 7.27, "stable_charges": [1, 0, -2], "further_charges_may_be_stable": true, "transition_levels": [{"charges": "+1/0", "above_valence_band_eV": 0.66, "below_conduction_band_eV": 6.61}, {"charges": "0/-2", "above_valence_band_eV": 3.17, "below_conduction_band_eV": 4.1}], "formation_energy_with_fermi_level_at_valence_band_top_eV": {"+1": 1.98, "0": 2.64, "-1": 5.89, "-2": 8.98}, "formation_energy_with_fermi_level_in_mid_gap_eV": 1.71, "growth_for_these_energies": {"favours_the_defect": "most", "chemical_potentials_from_elements_at_0_K_eV": {"O": -1.1}, "in_equilibrium_with": ["O₂ gas at 1000 K and 1 bar"]}, "opposite_growth": {"chemical_potentials_from_elements_at_0_K_eV": {"O": -5.19}, "in_equilibrium_with": ["solid LiB₃ from the Materials Project", "solid Li₂O from the Materials Project"], "adds_to_formation_energy_eV": 4.09}, "unpaired_electrons": {"+1": 1, "0": 0, "-2": 0}, "capture_of_a_carrier": {"charge_before": 0, "captures": "electron", "zero_phonon_line_eV": 4.02, "relaxation_energy_eV": 4.66, "mean_phonon_energy_meV": null, "huang_rhys_factor": null, "classical_barrier_to_nonradiative_capture_eV": null, "emission_peak_if_radiative_eV": null, "emission_width_at_300_K_eV": null}}, "ground_state": {"method": "r²SCAN", "program": "our DFT code", "energy_above_hull_meV_per_atom": 0, "magnetic_order": "none"}, "notes_on_the_results": {"notes": ["Aligned by the mean electrostatic potential, HSE06's valence-band top lies 0.88 eV below r²SCAN's, and its conduction-band bottom 0.26 eV above r²SCAN's, whose gap is 6.13 eV with the supercell's settings. Unless it is said below, a deep level stays put while those edges move, so its depth changes by that edge's shift.", "The level (0/−2) takes more than one electron at once, but there the charge −1 lies 0.08 eV higher, so near that a negative U isn't shown.", "At a charge of −2, it has 2 B at 1.53 to 1.62 Å and 4 Li at 1.91 to 2.26 Å, and one O atom has moved 1.4 Å away from it. At a charge of 0, it has 1 B at 1.41 Å, 1 O at 1.45 Å and 2 Li at 1.89 to 1.97 Å, and one O atom has moved 0.8 Å away from it. At a charge of +1, with one unpaired electron and 60% of the atoms' spin on two O, it has 1 O at 1.39 Å.", "From its element at 0 K, whatever else that would form, it costs 1.10 eV less.", "At a charge of 0 the defect can capture an electron from the conduction-band bottom, which frees 4.02 eV. The atoms then rearrange, by 27.9 amu^½ Å in mass-weighted distance, and give 4.66 eV to phonons, which is more than that, so it gives off no light. Of that relaxation, 0.35 eV is the correction for the cell's size, mostly for the ions' polarisation beyond it. The motion and its forces are only those within the cell. An atom moves by 1.5 Å or more, so that distance is too long if a like site lies nearer. By the forces that set off that motion, the phonons' mean energy is 46 meV, and so the Huang–Rhys factor is 102. The two states' parabolas cross 0.02 eV up, which is the classical barrier to capture without light. Any error in HSE06's gap passes into these energies. This capture is at the level (0/−1), 3.25 eV above the valence-band top and 4.02 eV below the conduction-band bottom. That isn't among the levels above, since the state at a charge of −1 misses being stable by 0.08 eV where it comes nearest. In that state, with one unpaired electron and 82% of the atoms' spin on two O, it has 2 B at 1.55 to 1.85 Å and 4 Li at 1.93 to 2.28 Å, and one O atom has moved 1.2 Å away from it. One pair of parabolas doesn't describe so long a move, so the phonons' energy, the Huang–Rhys factor and the barrier can't be trusted. The electron is taken from its band's edge, though by this method it first traps itself in this crystal, by 1.02 eV, which would lower the zero-phonon line by as much. In our tests in GaN, this method's emission peaks were 0.15 to 0.9 eV too low.", "With the Fermi level at the valence-band top, the formation energy is 3.63 eV at a charge of +2. By these runs that charge is never stable, and in a larger cell the defect may not keep it.", "O₂ is taken as no richer than at 1000 K and 1 bar, and all else is at 0 K. With the Fermi level less than 2.78 eV below the conduction-band bottom its energy is below zero, so it would form until it had pushed the Fermi level back.", "The level (+1/0) lies inside r²SCAN's own valence band, and would leave the gap if it moved with that edge to HSE06's. By this method, the last hole at a charge of +1 is bound hardly more deeply, if at all, than one that traps itself in the perfect crystal, which gains 0.97 eV with its self-interaction avoided. So it may belong or pass to the host, and that charge may not be stable. Each charge's spin was chosen at a k-point that splits degenerate levels, and in PBEsol unless another came close there, so a higher one may be the true one. Only its likeliest places were calculated, so a lower one may have been missed. Only the nearest neighbours are listed, so longer bonds may be left out. HSE06 often makes so wide a gap too narrow, by a few tenths of an eV or, in the widest, by over 2 eV, so levels may lie further from one edge or both than is given, and one just inside the true gap may be missed. The edges' error also passes into the formation energies of charged states, and of those with a shallow or localised carrier."], "on_the_method": {"known_error": "This sort of defect wasn't checked systematically, but donors' levels deeper than 0.1 eV were 0.4 eV from measured ones on average, and anion vacancies' 0.6 eV; formation energies were 0.5 eV off for Schottky and Frenkel pairs, nearly all in halides, and a like calculation of neutral oxygen vacancies was 0.8 eV off."}}, "run_times": {"this_property": ["Our DFT code, r²SCAN single point (28 atoms, 48 k-points): 10 s on 4 vCPUs (AMD EPYC).", "Our DFT code, HSE06 single point (28 atoms, 20 k-points): 38 s on 16 vCPUs (AMD EPYC).", "Our DFT code, r²SCAN single point with band energies (28 atoms, 108 k-points, bands at 4 k-points): 7 s on 16 vCPUs (AMD EPYC).", "Our DFT code, r²SCAN DFPT Γ-point phonons, permittivity and Born charges with their ground state (28 atoms, 48 k-points, further k-points of its own for the field's response): 37 s on 16 vCPUs (AMD EPYC).", "pydefect, finite-size charge corrections, 18 runs: 2 to 3 s each on 4 vCPUs, summing to 43 s.", "Its runs, timed or not, include those on the perfect crystal, and any on an element, but not those behind its hull of competing phases."]}}